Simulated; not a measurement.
{"formula": "Ta3NbCo2", "space_group": "Fmm2", "property": "optical response and colour of a metal", "method": {"name": "r²SCAN", "program": "dft", "known_error": "In our tests on 21 metals, its reflectance near 633 nm missed the measured one by 4 percentage points in the median, but by 19 to 28 in copper, TiN and AuAl₂, and in an earlier test by 38 in VN."}, "notes": ["The spectrum is that of independent particles, without local fields or spin–orbit coupling. The free electrons' damping isn't calculated, but taken as 0.1 eV. The transitions between bands are smeared by 0.1 eV, and their lifetimes, which would smooth peaks and dips, are left out.", "A reflectance is a flat surface's at normal incidence, and the colour is that of its mirror reflection in daylight. They and ε are means over polarisations. The film is free-standing and has that mean ε, and the sunlight is AM1.5G. The sphere is far smaller than the wavelength, and a value for a range is a mean over photon energy.", "The lowest plasmon is taken as the first energy at which ε₁ rises through zero with an ε₂ under 2, or under 5 if that zero is sharp. The strongest peak of energy loss can lie far higher. Over 8 eV ε₁ often grazes zero, so the plasmon can be many eV wide, and another zero could have counted. Its energy hasn't been tested against measurement.", "The remaining notes are on the crystal's structure and ground state.", "r²SCAN puts the magnetic metals Cr, Fe and Co too low in energy beside many of their compounds, so one that has been made can seem unstable, most of all where that element is among its competing phases."], "values": {"unscreened_plasma_energy_of_free_electrons_eV": 3.57, "least_unscreened_plasma_energy_over_polarisations_eV": 3.47, "polarisation_of_plasmon_and_onset": "none, as they are those of the mean ε", "lowest_plasmon_eV": 20.62, "interband_onset_eV": null, "reflectance_percent": {"450 nm": 56, "550 nm": 59, "633 nm": 61, "650 nm": 61}, "permittivity_at_633_nm": {"ε1": -1.8, "ε2": 29}, "interband_ε2": {"0.5 eV": 98, "0.75 eV": 65, "1 eV": 50, "1.25 eV": 44, "1.5 eV": 43, "2 eV": 28, "3 eV": 22, "5 eV": 13}, "plasmonic_quality_−ε1/ε2_at_633_nm": 0.06, "colour_CIELAB": {"L*": 81, "a*": 1, "b*": 2, "C*": 3}, "sunlight_absorbed_by_an_opaque_piece_percent": 37, "daylight_through_a_10_nm_film_percent": 16, "width_of_hyperbolic_range_eV": 0.0, "absorption_of_a_small_sphere_in_water_um2_per_um3": {"400 to 700 nm": 11, "700 to 1350 nm": 3.4}, "mean_interband_ε2_from_800_to_2500_nm": 56}, "structure": {"cell": {"a": 4.975, "b": 8.653, "c": 8.54}, "sites": [["Ta", "4a", 0, 0, 0], ["Ta", "8c", 0, 0.161, 0.3394], ["Nb", "4a", 0, 0, 0.6785], ["Co", "8b", 0.25, 0.25, 0.089]], "relaxed_in": "r²SCAN", "starting_structure": "a calculated one, made by putting other elements into a structure from the Materials Project or the Crystallography Open Database and relaxing it with the learned potential PET-OMat"}, "ground_state": {"method": "r²SCAN", "program": "dft", "energy_above_hull_meV_per_atom": 1, "magnetic_order": "none"}, "notes_on_the_results": {"notes": ["The free electrons' plasma energy is 3.57 eV (3.5 along a, 3.5 along b and 3.7 along c). The mean ε₁ first rises through zero at 1.02 eV, but with an ε₂ of 50 that is too damped to count as a plasmon. The lowest zero that is sharp, or has little loss, is the plasmon at 20.62 eV.", "The mean ε₂ of the transitions between bands is already over 1 at 0.3 eV, the lowest energy that is looked at, so no onset is given. A clear window, in which it stays under 1 just above the plasmon, is looked for only where the plasmon lies under 5 eV.", "The absorption of a small sphere of it in water has no strong, clear peak between 0.5 and 5 eV, but rises to 42 μm² per μm³ by 5 eV. The sphere's plasmon needs ε₁ near −3.5 and a small ε₂.", "From 0.96 eV to 1.55 eV, ε₁ is negative for one polarisation and positive for another, and that is the widest of several such stretches. But to count as hyperbolic it has to be larger in size than ε₂ in both, and no such range is 0.05 eV wide. Within that stretch it comes nearest at 1.47 eV, where ε is −3.6 + 41i along a, 4.0 + 41i along b and 1.0 + 48i along c."]}, "run_times": {"this_property": ["r²SCAN single point with independent-particle optics (6 atoms, 9×9×9 k-mesh, 59 empty bands, k·p interpolation between the k-points): 11 min on 4 vCPUs (AMD EPYC)."]}}